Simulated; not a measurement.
{"formula": "CsUPuO6", "space_group": "Imma", "property": "magnetic ground state among collinear orders", "method": {"name": "r²SCAN", "program": "dft", "known_error": "On compounds of Ce, Yb and the actinides in our tests, it told rightly whether a magnet has a net moment or is an antiferromagnet in 29 of 41, and gave moments to 30 of 43 that have no magnetic order."}, "notes": ["The moments are spins alone, and a site's is that within a sphere whose radius is about 0.4 of its atom's shortest bond.", "A label such as O1 counts that element's sites, in the structure's order.", "The values with spin–orbit coupling rest on a further run, with no atom moved and the spins started along c. All the others leave it out. A small change in an actinide's spin doesn't show that the coupling matters little.", "A partly filled 5f shell has several states in r²SCAN, and a calculation can end in one that is up to 0.1 eV per atom above the lowest, with another gap and another ranking of the magnetic orders.", "The moments on plutonium are the spins alone, without the orbital moment, which opposes the spin and is usually as large or larger. The real moments on plutonium, and their order, may be quite different, or they may vanish.", "r²SCAN puts the filled 5f levels of plutonium too high and the empty ones too low, so the real gap may be much wider than r²SCAN's, as it was by 1.5 to 2 eV in our tests of three dioxides.", "With spin–orbit coupling a gap in r²SCAN is usually too narrow, so it needn't be nearer the real one than the gap without."], "caution": "Some of these results are doubtful; see the notes after them.", "structure": {"cell": {"a": 7.794, "b": 7.978, "c": 11.164}, "sites": [["Cs", "4e", 0, 0.25, 0.6211], ["U", "4a", 0, 0, 0], ["Pu", "4c", 0.25, 0.25, 0.25], ["O", "4e", 0, 0.25, 0.3176], ["O", "4e", 0, 0.25, 0.9364], ["O", "16j", 0.188, 0.0574, 0.1227]], "relaxed_in": "r²SCAN", "starting_structure": "a calculated one from the Alexandria database"}, "values": {"magnetic_order": "ferromagnetic", "kind_of_order_is_decided_in_this_method": false, "net_moment_μB_per_formula_unit": 3.0, "magnetisation_T": 0.2, "site_moments_μB": {"Pu": 2.74, "O1": -0.1, "O3": -0.03}, "with_spin_orbit": {"sizes_of_spin_moments_μB": {"Pu": 2.55}, "net_spin_moment_μB_per_formula_unit": 2.84}, "without_it_on_the_same_k_points": {"sizes_of_spin_moments_μB": {"Pu": 2.74}, "net_spin_moment_μB_per_formula_unit": 3.0}, "list_of_orders_from_another_structure_or_filling": [{"order": "spins opposed in none of the Pu–Pu pairs at 3.89 Å and half at 6.85 Å", "energy_meV_per_magnetic_atom": -87}, {"order": "spins opposed in half of the Pu–Pu pairs at 3.89 Å and half at 6.85 Å", "energy_meV_per_magnetic_atom": -72}, {"order": "spins opposed in all of the Pu–Pu pairs at 3.89 Å and half at 6.85 Å", "energy_meV_per_magnetic_atom": -66}, {"order": "parallel spins", "energy_meV_per_magnetic_atom": 0}]}, "ground_state": {"method": "r²SCAN", "program": "dft", "energy_above_hull_meV_per_atom": 33}, "notes_on_the_results": {"notes": ["By their coarse meshes of k-points, the list's energies can be several meV off.", "The magnetic order is undecided, since the lowest states are too close to rank with confidence. One of them has opposed spins and no net moment, and the values are for another.", "This is the lowest state found from eight collinear starts. The list's distances and energies, per Pu, are from rougher runs with fewer k-points, on the structure to which parallel spins first relaxed. With the two compared states relaxed and with the full k-points, the best other state lies 0.4 meV per Pu higher. The gap depends on the order: in r²SCAN and on the same k-points, another state, with opposed spins and no net moment, has a gap that is 0.06 eV wider. The list leaves out further states, from +1.5 up.", "Parallel spins gain 96 meV per Pu by a distortion that changes the crystal's symmetry, to which an opposed order led, and the comparison allows for that. Much of that gain may come from another filling of the f orbitals, and not from the atoms' moves.", "A distortion to a lower symmetry shifts atoms by up to 0.10 Å, which is averaged out in the structure that is given. Before that averaging, Pu has 6 O (2 at 2.09, 2 at 2.10 and 2 at 2.19 Å).", "The list is from before parallel spins gained 96 meV per Pu, so its differences hold much of that gain, and aren't couplings of the spins."]}}